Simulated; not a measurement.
{"formula": "V5Mn4Rh", "space_group": "P4/mmm", "property": "magnetocrystalline anisotropy and orbital moments", "method": {"name": "r²SCAN with spin–orbit coupling, in the projected form, by second variation, summed by tetrahedra", "program": "dft", "known_error": "On 20 ferromagnetic metals in our tests, given their measured structures and orders, it had the measured easy direction for 16 and the anisotropy constant within a factor of two for 10, but another order can reverse its sign. r²SCAN has no unique form for spins that can tilt. On 60 random magnets with small cells, in the DFT code but with smearing, older PAW data and coarser k-meshes, the spin–orbit part in its multicollinear form, which we trust less, differed from the projected form's by a median of 21%, and had the other sign for 6. In the projected form, second variation came within 10% of self-consistent runs for 56 of the 58 of those that had both."}, "notes": ["The anisotropy is for 0 K, and includes the dipolar energy. We haven't tested the orbital moments against measurements.", "The remaining notes are on the crystal's structure and ground state.", "r²SCAN can give a metal moments that are too large, or that the real one lacks, and can choose the wrong order.", "r²SCAN's large moments on V made several metals' volumes over 5% too large in our tests."], "structure": {"cell": {"a": 2.981, "c": 15.083}, "sites": [["V", "1a", 0, 0, 0], ["V", "2g", 0, 0, 0.1981], ["V", "2g", 0, 0, 0.3948], ["Mn", "2h", 0.5, 0.5, 0.0987], ["Mn", "2h", 0.5, 0.5, 0.2957], ["Rh", "1d", 0.5, 0.5, 0.5]], "relaxed_in": "r²SCAN", "starting_structure": "a calculated one from the Alexandria database"}, "values": {"anisotropy_constant_MJ_per_m3": 0.024, "anisotropy_energy_meV_per_magnetic_atom": 0.0022, "easy_axis": "c", "direction_is_clear_of_the_k_point_error": false, "orbital_moments_μB": {"spins along c": {"V1": -0.024, "V2": -0.023, "V3": -0.009, "Mn1": 0.01, "Mn2": 0.01, "Rh": 0.028}, "spins along a": {"V1": -0.024, "V2": -0.023, "V3": -0.01, "Mn1": 0.01, "Mn2": 0.01, "Rh": 0.029}}}, "ground_state": {"method": "r²SCAN", "program": "dft", "energy_above_hull_meV_per_atom": 35, "magnetic_order": "ferrimagnetic"}, "notes_on_the_results": {"notes": ["In the calculated order, spins are opposed in all of the Mn2–V2 pairs at 2.57 Å and in all of the Mn1–V1 pairs at 2.58 Å. An element's sites are numbered as they come in the structure. The real crystal's pattern can be another.", "Spin–orbit coupling is added to the collinear state by second variation. In r²SCAN the spin moments within atomic spheres are V1 2.01, V2 1.97, V3 1.76, Mn1 −2.71, Mn2 −2.80, Rh −0.09 μB. The magnetic atoms are taken to be those of V1, V2, V3, Mn1 and Mn2.", "The easy axis comes out as c. Spins at right angles to it, along a, cost 0.0022 meV per magnetic atom more, so K = 0.024 MJ/m³, to within about 0.086 from the k-points and how they are summed. K is too near its error, so which direction is easier isn't settled.", "In meV per magnetic atom, the energy along a less that along c is made of −0.0065 from spin–orbit coupling in second variation with smearing, +0.0159 from removing the smearing and −0.0072 from the dipolar fields between the atoms (without a sample's shape). Half the change in each element's spin–orbit energy is V −0.0029, Mn +0.0025, Rh −0.0050. That splits what two elements cause together equally between them, and would add up to the first part if second order were exact. The shares leave out what removing the smearing adds, so they are at best a rough guide to which element causes the anisotropy.", "Orbital moments are means over a site's atoms, projected on orthogonalised (Löwdin) atomic orbitals, in second variation, and positive where parallel to the atom's spin.", "The dipolar part is summed over the spin density of the run without spin–orbit coupling. It leaves out each atom's field on itself, taking an atom to be all the points that lie nearest to it. With touching spheres as the atoms, it would be −0.0073 meV per magnetic atom, in place of −0.0072.", "In its projected form, r²SCAN sees the spin density only along the direction that is being tested, so a tilt of the spins away from that direction has no exchange field.", "The finest k-mesh has 13,689 points. The directions' energies are summed on it by tetrahedra, which have no smearing but converge more slowly with the k-mesh. The density, the spin and orbital moments and the elements' shares have a Gaussian smearing of 0.1 eV. The PAW data and the cutoff, of 528 eV, are the defaults of the DFT code."]}, "run_times": {"this_property": ["r²SCAN single point (10 atoms, 507 k-points, spin-polarised): 58 s on 4 vCPUs (Intel Xeon).", "NumPy and SciPy, dipolar sum over the spin density: 10 s on 4 vCPUs (Intel Xeon).", "r²SCAN single point with force-theorem magnetic anisotropy, continued from the converged state, 2 runs (10 atoms, 507 k-points, spin-polarised): 9.5 min (4,056-point k-mesh for the non-self-consistent bands) and 22 min (13,689-point k-mesh for the non-self-consistent bands) on 4 vCPUs (Intel Xeon).", "Together these used 2.2 vCPU-hours."]}}